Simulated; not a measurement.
{"formula": "Mg4Rh3", "space_group": "I4/mmm", "property": "relaxed structure and formation energy", "method": {"name": "r²SCAN", "program": "dft", "known_error": "On alloys and other crystals with few anions or none in our tests, it missed measured formation enthalpies by 0.05 eV per atom and volumes by 1.5% on average. Its competing phases and elements may have used any of our builds. Put on one zero, their energies agreed within 0.13 meV per atom in nine of ten, but about one magnetic run in fifty ended in another state."}, "notes": ["A learned potential took the relaxation's first steps, and DFT finished it. No distortion of lower symmetry was looked for, except any that an order of spins or orbitals brings, so the crystal may be unstable against one.", "The hull is built from a list of measured and predicted phases of these elements, in the same method. Most of those were relaxed by a learned potential and then loosely by DFT, which in a few left the potential's cell as it was.", "In our tests the cohesive energies of 22 transition metals missed by 0.4 eV per atom on average, and a compound carries its elements' errors in proportion.", "The states at the Fermi level are averaged over about 0.1 eV.", "A label such as Mg1 counts that element's sites, in the structure's order.", "The formation energy is relative to hcp Mg and fcc Rh.", "Our list of phases has no other structure of this formula, so none was compared."], "structure": {"cell": {"a": 3.131, "c": 22.348}, "sites": [["Mg", "4e", 0, 0, 0.2983], ["Mg", "4e", 0, 0, 0.4318], ["Rh", "2a", 0, 0, 0], ["Rh", "4e", 0, 0, 0.1386]], "relaxed_in": "r²SCAN", "before_relaxation": {"source": "a guess, made by putting other elements into another crystal's structure, and relaxing or resizing it with learned potentials", "space_group": "I4/mmm", "cell": {"a": 3.13, "c": 22.204}, "sites": [["Mg", "4e", 0, 0, 0.2978], ["Mg", "4e", 0, 0, 0.4315], ["Rh", "2a", 0, 0, 0], ["Rh", "4e", 0, 0, 0.1391]]}}, "values": {"formation_energy_eV_per_atom": -0.447, "energy_above_hull_meV_per_atom": 6, "cohesive_energy_eV_per_atom": 3.76, "band_gap_eV": 0.0, "states_at_fermi_level_per_eV_per_atom": 0.42, "unenhanced_sommerfeld_coefficient_mJ_per_K2_per_mol_of_atoms": 1.0, "density_g_per_cm3": 6.15, "volume_Å3_per_atom": 15.65, "magnetic_order": "none", "dimensions_of_bonding": 3, "is_polar": false, "nearest_neighbours_Å": {"Mg–Rh": 2.63}, "neighbours": {"Mg1": "4 Rh at 2.63 Å and 9 Mg (1 at 2.99, 4 at 3.09 and 4 at 3.13 Å)", "Mg2": "8 Rh (4 at 2.69 and 4 at 2.72 Å) and 6 Mg (1 at 2.99, 1 at 3.05 and 4 at 3.13 Å)", "Rh1": "8 Mg at 2.69 Å and 6 Rh (2 at 3.10 and 4 at 3.13 Å)", "Rh2": "8 Mg (4 at 2.63 and 4 at 2.72 Å) and 5 Rh (1 at 3.10 and 4 at 3.13 Å)"}, "lowest_mixture_of_other_formulas": [{"formula": "Mg3Rh2", "space_group": "I4/mmm", "share_of_atoms": 0.714, "formation_energy_eV_per_atom": -0.446, "structure_is_by_analogy": true}, {"formula": "MgRh", "space_group": "Pm-3m", "share_of_atoms": 0.286, "formation_energy_eV_per_atom": -0.467, "structure_is_from": "the Materials Project"}], "energy_above_that_mixture_meV_per_atom": 6}, "notes_on_the_results": {"notes": ["The relaxed crystal is itself among the listed phases, one built by analogy with a form of Mg₄In₃.", "No lower state came from starting with parallel spins."]}, "run_times": {"relaxation_and_ground_state": ["The learned potential PET-MAD, first guess at the structure, which DFT may not use (7 atoms): 14 s on 4 vCPUs (AMD EPYC).", "r²SCAN single point, 5 runs (7 atoms): from 7 s (81 k-points, spin-polarised) to 13 s (1,024 k-points) on 4 vCPUs (AMD EPYC), summing to 49 s.", "r²SCAN relaxation (7 atoms, 400 k-points, 6 steps): 12 s on 4 vCPUs (AMD EPYC).", "r²SCAN relaxation (7 atoms, 1,024 k-points, 5 steps): 12 s on 16 vCPUs (AMD EPYC).", "r²SCAN single point with band energies (7 atoms, 400 k-points, bands at 198 k-points): 17 s on 4 vCPUs (AMD EPYC).", "Together these used 9.3 vCPU-minutes."]}}